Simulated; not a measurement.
{"formula": "Sr5Ge2N6", "space_group": "C2/c", "property": "point defect", "of": {"defect": "interstitial Ge"}, "method": {"name": "r²SCAN supercell at one k-point, searched from several starting structures in PBEsol, relaxed in VASP, given its energies by single points in our DFT code, corrected for its size, and set against HSE06's band edges", "program": "VASP 6.6.1 for the supercells' structures, with our DFT code for their energies, our DFT code for the band edges and the permittivity, our DFT code for the search for higher spins, and pydefect 0.10.1 for the correction", "known_error": "This sort of defect wasn't checked systematically, but donors' levels deeper than 0.1 eV were 0.4 eV from measured ones on average, and anion vacancies' 0.6 eV; formation energies were 0.5 eV off for Schottky and Frenkel pairs, nearly all in halides, and a like calculation of neutral oxygen vacancies was 0.8 eV off. All those tests but the oxygen vacancies' had VASP's energies for the supercells, and not our DFT code's. For those energies the cells weren't relaxed again in our DFT code, which would usually change the energies only slightly. A capture's relaxation and emission peak are more sensitive to that."}, "notes": ["Charges from +4 to −2 were calculated, in a supercell of 78 atoms whose images lie 10.4 Å apart. There, at one mean-value k-point, away from Γ, VASP relaxed 26 defect structures with PBEsol, and then, with r²SCAN, the best at each charge that the defect held. A relaxation stops, often at its first step in the second functional, once it is predicted to gain under 4 meV more in the first or 8 meV in the second, and that gain is counted. One that runs out of steps may have up to 50 meV left. The size correction (after Kumagai and Oba) uses a static permittivity of 17 to 37 by axis.", "The remaining notes are on the crystal's structure and ground state.", "The gap in r²SCAN is typically 20 to 30% too narrow, by our tests."], "values": {"host_band_gap_eV": 2.51, "stable_charges": null, "transition_levels": [{"charges": "+4/+2", "above_valence_band_eV": 0.89, "below_conduction_band_eV": 1.62}, {"charges": "+2/0", "above_valence_band_eV": null, "below_conduction_band_eV": null}, {"charges": "0/-1", "above_valence_band_eV": null, "below_conduction_band_eV": null}], "formation_energy_with_fermi_level_at_valence_band_top_eV": {"+4": -1.0, "+3": -0.08, "+2": 0.78, "+1": null, "0": 4.1, "-1": 6.14, "-2": 8.79}, "formation_energy_with_fermi_level_in_mid_gap_eV": 3.29, "growth_for_these_energies": {"chemical_potentials_from_elements_at_0_K_eV": {"Ge": -1.06}, "in_equilibrium_with": ["solid Sr₂GeN₂ from the Materials Project", "solid Sr₃GeN₃ from OQMD"]}, "unpaired_electrons": {"+4": 0, "+2": 0, "0": null, "-1": 1}}, "structure": {"cell": {"a": 10.381, "b": 6.556, "c": 13.561, "beta": 100.17}, "sites": [["Sr", "4e", 0, 0.1215, 0.25], ["Sr", "8f", 0.0581, 0.2344, 0.9968], ["Sr", "8f", 0.1553, 0.4122, 0.7155], ["Ge", "8f", 0.223, 0.3746, 0.4239], ["N", "8f", 0.0564, 0.4613, 0.373], ["N", "8f", 0.1484, 0.0435, 0.6483], ["N", "8f", 0.2169, 0.0744, 0.4364]], "relaxed_in": "r²SCAN", "starting_structure": "a calculated one from the Materials Project"}, "ground_state": {"method": "r²SCAN", "program": "our DFT code", "energy_above_hull_meV_per_atom": 0, "magnetic_order": "none"}, "notes_on_the_results": {"notes": ["Aligned by the mean electrostatic potential, HSE06's valence-band top lies 0.54 eV below r²SCAN's, and its conduction-band bottom 0.09 eV above r²SCAN's, whose gap is 1.87 eV with the supercell's settings. Unless it is said below, a deep level stays put while those edges move, so its depth changes by that edge's shift.", "The formation energies and levels are from single points in our DFT code with r²SCAN, at the same k-point, on the structures that VASP relaxed: the perfect cell's and the defect's at charges of +4, +3, +2, +1, 0, −1 and −2. The elements' energies are our DFT code's too, as the chemical potentials are. The structures, the spins, the orbitals that decide which states count and the relaxation that follows a capture are VASP's. So are r²SCAN's own gap and band edges above, and the energy by which the perfect crystal traps a carrier, which therefore compares only roughly with the energies here.", "The level (+4/+2) takes more than one electron at once, but there the charge +3 lies 0.03 eV higher, so near that a negative U isn't shown.", "At a charge of +2, it has 3 N at 1.96 to 2.14 Å, and one Sr atom has moved 1.1 Å away from it. At a charge of +4, it has 4 N at 1.91 to 2.05 Å, and 2 N atoms have moved 0.8 to 1.0 Å towards it. At a charge of 0, with two unpaired electrons and 47% of the atoms' spin on one Ge, it has 1 N at 1.89 Å. At a charge of −1, with one unpaired electron and 51% of the atoms' spin on one Ge, it has 1 N at 1.94 Å, and one N atom has moved 0.8 Å off its site.", "By these energies the crystal can't form from N₂ at 1000 K and 1 bar (−1.03 eV for N), so the growth that needs the least of that gas is taken, whether or not it is the best. From its element at 0 K, whatever else that would form, it costs 1.06 eV less.", "Where a closed shell's last filled and first empty orbitals lay close in energy and were at least partly localised, our DFT code relaxed it in r²SCAN both without spin and as a triplet. For the charge of 0, where they lay 0.78 eV apart, the triplet was then relaxed in VASP too, and there it lies 0.11 eV lower than the closed shell, and so takes its place. So the spin at 0 is unsure in r²SCAN. No state with opposed spins and no net moment was sought.", "With the Fermi level near enough to the valence-band top its energy is below zero, so it would form until it had pushed the Fermi level back.", "The size correction reaches 1.7 eV, so the energy at a charge of +4 is less sure. Each charge's spin was chosen at a k-point that splits degenerate levels, and in PBEsol unless another came close there or a triplet was run as above, so a higher one may be the true one. Only its likeliest places were calculated, so a lower one may have been missed. Only the nearest neighbours are listed, so longer bonds may be left out. HSE06 often makes so wide a gap too narrow, by a few tenths of an eV or, in the widest, by over 2 eV, so levels may lie further from one edge or both than is given, and one just inside the true gap may be missed. The edges' error also passes into the formation energies of charged states, and of those with a shallow or localised carrier.", "At some charges this defect may be lower with a carrier that traps itself beside it, since such a trap wasn't sought at every charge. So the values that this is likeliest to change aren't given, and the others are for the structures that were found."]}, "run_times": {"this_property": ["Our DFT code, r²SCAN single point, 9 runs: from 15 s (78 atoms, 1 k-point) to 97 s (79 atoms, 1 k-point, spin-polarised) on 4 vCPUs, summing to 8.6 min.", "Our DFT code, HSE06 single point with band energies (26 atoms, 30 k-points, bands at 3 k-points): 4.0 min on 16 vCPUs (AMD EPYC).", "Our DFT code, r²SCAN single point with band energies (26 atoms, 50 k-points, bands at 4 k-points): 26 s on 16 vCPUs (Intel Xeon).", "Our DFT code, r²SCAN DFPT Γ-point phonons, permittivity and Born charges with their ground state (26 atoms, 32 k-points, further k-points of its own for the field's response): 2.4 min on 16 vCPUs (AMD EPYC).", "Our DFT code, r²SCAN DFPT Γ-point phonons with their ground state (26 atoms, 147 k-points): 4.1 min on 16 vCPUs (AMD EPYC).", "pydefect, finite-size charge corrections, 30 runs: 2 to 4 s each on 4 vCPUs (AMD EPYC), summing to 90 s.", "Our DFT code, r²SCAN relaxation of a supercell's atoms, to compare its spins, 2 runs (79 atoms, 1 k-point): 4.6 min (4 steps) and 14 min (spin-polarised, 7 steps) on 4 vCPUs (Intel Xeon).", "Its runs, timed or not, include those on the perfect crystal, and any on an element, but not those behind its hull of competing phases."]}}